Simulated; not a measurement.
{"formula": "CaAg2CuF6", "space_group": "P2_1/c", "property": "band gap", "method": {"name": "HSE06, without phonons or spin–orbit coupling", "program": "dft", "known_error": "In our tests on 44 magnetic insulators of 3d metals, HSE06 missed the measured gap, mostly an edge of absorption, by 0.7 eV on average, and was usually too wide."}, "notes": ["The least direct gap is taken within one spin.", "Excitations within a partly filled d shell can absorb light far below this gap.", "Coordinates of k are in the reciprocal axes of the conventional cell.", "The remaining notes are on the crystal's structure and ground state.", "r²SCAN can choose the wrong magnetic order, or give one to a crystal that really has none."], "caution": "The crystal's structure or ground state is in some doubt; see the notes after the results.", "structure": {"cell": {"a": 5.627, "b": 5.683, "c": 10.105, "beta": 121.38}, "sites": [["Ag", "4e", 0.2716, 0.0459, 0.7544], ["Ca", "2a", 0, 0, 0], ["Cu", "2d", 0.5, 0, 0.5], ["F", "4e", 0.1392, 0.0439, 0.2486], ["F", "4e", 0.2873, 0.6904, 0.0589], ["F", "4e", 0.3736, 0.2243, 0.056]], "relaxed_in": "r²SCAN", "starting_structure": "a calculated one from the Alexandria database"}, "values": {"band_gap_eV": 3.97, "gap_type": "indirect", "valence_top_at": "zone-boundary point k = (0.5, 0, 0)", "conduction_bottom_at": "Γ", "least_direct_gap_eV": 4.09, "least_direct_gap_at": "Γ", "sizes_of_the_largest_moments_within_atomic_spheres_μB": {"Cu": 0.83}}, "ground_state": {"method": "r²SCAN", "program": "dft", "energy_above_hull_meV_per_atom": 52, "band_gap_eV": 1.38, "magnetic_order": "ferromagnetic", "kind_of_order_is_decided_in_this_method": false}, "notes_on_the_results": {"notes": ["Both edges belong to the majority spin.", "The remaining notes are on the crystal's structure and ground state.", "The magnetic order is undecided, since the lowest states are too close to rank with confidence.", "The gap depends on the order: in r²SCAN and on the same k-points, another state, with opposed spins and no net moment, has a gap that is 0.09 eV wider."]}, "run_times": {"this_property": ["HSE06 single point with band energies (20 atoms, 24 k-points, bands at 5 k-points, spin-polarised): 68 s on 16 vCPUs (AMD EPYC)."]}}